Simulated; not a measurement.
{"formula": "CrTeSe", "space_group": "P2_1/m", "property": "magnetocrystalline anisotropy and orbital moments", "method": {"name": "r²SCAN with spin–orbit coupling, in the projected form, by second variation, summed by tetrahedra", "program": "dft", "known_error": "On 20 ferromagnetic metals in our tests, given their measured structures and orders, it had the measured easy direction for 16 and the anisotropy constant within a factor of two for 10, but another order can reverse its sign. r²SCAN has no unique form for spins that can tilt. On 60 random magnets with small cells, in the DFT code but with smearing, older PAW data and coarser k-meshes, the spin–orbit part in its multicollinear form, which we trust less, differed from the projected form's by a median of 21%, and had the other sign for 6. In the projected form, second variation came within 10% of self-consistent runs for 56 of the 58 of those that had both."}, "notes": ["These values belong to the calculated collinear order, which may well not be the real one, and another order would have others.", "The anisotropy field is 2K/M, the magnetic hardness is √(K/μ₀M²), and the bound on the energy product is for a coercivity as large as that field.", "The anisotropy is for 0 K, and includes the dipolar energy. We haven't tested the orbital moments against measurements.", "The remaining notes are on the crystal's structure and ground state.", "Without a U, r²SCAN+rVV10 can turn an insulating sulfide or selenide with moments into a metal, as r²SCAN did GaV₄S₈ in our tests, though most such metals had no gap in HSE06 either.", "r²SCAN+rVV10 can give a metal moments that are too large, or that the real one lacks, and can choose the wrong order.", "r²SCAN's large moments on Cr made several metals' volumes over 5% too large in our tests."], "caution": "The crystal's structure or ground state is in some doubt; see the notes after the results.", "structure": {"cell": {"a": 6.482, "b": 3.641, "c": 5.901, "beta": 89.52}, "sites": [["Cr", "2e", 0.2184, 0.25, 0.0087], ["Te", "2e", 0.5717, 0.25, 0.2497], ["Se", "2e", 0.9201, 0.25, 0.7508]], "relaxed_in": "r²SCAN+rVV10", "starting_structure": "a calculated one from the Alexandria database"}, "values": {"anisotropy_constant_MJ_per_m3": 1.35, "anisotropy_energy_meV_per_magnetic_atom": 0.59, "easy_axis": "[1 0 −0.07]", "hard_axis": "[0.05 0 1]", "direction_is_clear_of_the_k_point_error": true, "anisotropy_field_T": 8.0, "magnetic_hardness_parameter": 3.09, "bound_on_the_energy_product_kJ_per_m3": 35, "spin_magnetisation_T": 0.42, "orbital_moments_μB": {"spins along [1 0 −0.07]": {"Cr": 0.001, "Te": 0.004, "Se": 0.007}, "spins along b": {"Cr": 0.007, "Te": 0.008, "Se": 0.007}}}, "ground_state": {"method": "r²SCAN+rVV10", "program": "dft", "energy_above_hull_meV_per_atom": 68, "magnetic_order": "ferromagnetic"}, "notes_on_the_results": {"notes": ["Spin–orbit coupling is added to the collinear state by second variation. In r²SCAN the spin moments within atomic spheres are Cr 2.74, Te −0.18, Se −0.17 μB.", "The easiest direction is [1 0 −0.07]. Spins along b cost 0.59 meV per magnetic atom more, and along [0.05 0 1], the hardest, 0.85. The barrier between the first two is K = 1.35 MJ/m³, to within about 0.28 from the k-points and how they are summed.", "In meV per magnetic atom, the energy along b less that along [1 0 −0.07] is made of +0.60 from spin–orbit coupling in second variation with smearing, −0.01 from removing the smearing and +0.00 from the dipolar fields between the atoms (without a sample's shape). Half the change in each element's spin–orbit energy is Cr +0.01, Te +0.72, Se −0.01. That splits what two elements cause together equally between them, and would add up to the first part if second order were exact.", "Orbital moments are means over a site's atoms, projected on orthogonalised (Löwdin) atomic orbitals, in second variation, and positive where parallel to the atom's spin.", "The dipolar part is summed over the spin density of the run without spin–orbit coupling. It leaves out each atom's field on itself, taking an atom to be all the points that lie nearest to it.", "In its projected form, r²SCAN sees the spin density only along the direction that is being tested, so a tilt of the spins away from that direction has no exchange field.", "The finest k-mesh has 8,100 points. The directions' energies are summed on it by tetrahedra, which have no smearing but converge more slowly with the k-mesh. The density, the spin and orbital moments and the elements' shares have a Gaussian smearing of 0.1 eV. The PAW data and the cutoff, of 528 eV, are the defaults of the DFT code.", "The remaining notes are on the crystal's structure and ground state.", "The crystal's relaxation moved far from the starting structure."]}, "run_times": {"this_property": ["r²SCAN single point (6 atoms, 300 k-points, spin-polarised): 51 s on 4 vCPUs (Intel Xeon).", "NumPy and SciPy, dipolar sum over the spin density: 6 s on 4 vCPUs (Intel Xeon).", "r²SCAN single point with force-theorem magnetic anisotropy, continued from the converged state, 2 runs (6 atoms, 300 k-points, spin-polarised): 7.5 min (2,400-point k-mesh for the non-self-consistent bands) and 20 min (8,100-point k-mesh for the non-self-consistent bands) on 4 vCPUs (Intel Xeon).", "Together these used 1.9 vCPU-hours."]}}